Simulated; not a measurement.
{"formula": "CoRuSn4", "space_group": "I422", "property": "orbital make-up of the electronic states", "method": {"name": "r²SCAN, with Löwdin's projections of the states", "program": "our DFT code", "known_error": "In our tests on 61 crystals, our DFT code and VASP agreed within 0.05 eV on a centre and 1 point on a share nine times in ten, but another choice of orbitals often changes a share by 10 to 60% of itself, and typically moves a centre by 0.1 eV, or by 0.3 for an early metal's d and 0.7 for a metal's p."}, "notes": ["Our DFT code projects the states on free atoms' orbitals, made orthogonal by Löwdin's method, and our own script averages over energy, so counts and shares are approximate.", "The values leave out spin–orbit coupling.", "The remaining notes are on the crystal's structure and ground state.", "r²SCAN puts the magnetic metals Cr, Fe and Co too low in energy beside many of their compounds, so one that has been made can seem unstable, most of all where that element is among its competing phases. r²SCAN puts grey tin, the reference for Sn, about 0.1 eV per atom too far below white tin, the metal (against the real difference in Mehl et al., arXiv:2010.07168). So a metal's formation energy can be about 0.1 eV too high for each Sn atom, as our fit to measured intermetallics also finds, with a wide scatter. That changes its energy above the hull only where elemental Sn is a competing phase.", "r²SCAN can give a metal moments that are too large, or that the real one lacks, and can choose the wrong order."], "structure": {"cell": {"a": 6.48, "c": 5.465}, "sites": [["Co", "2a", 0, 0, 0], ["Ru", "2b", 0, 0, 0.5], ["Sn", "8j", 0.1619, 0.6619, 0.25]], "relaxed_in": "r²SCAN", "starting_structure": "a calculated one, made by putting other elements into a structure from the Materials Project or the Crystallography Open Database and relaxing it with the learned potential PET-OMat"}, "values": {"filled_shells": null, "shares_at_the_fermi_level_percent": null}, "ground_state": {"method": "r²SCAN", "program": "our DFT code", "energy_above_hull_meV_per_atom": 86, "magnetic_order": "antiferromagnetic"}, "notes_on_the_results": {"notes": ["A run for this analysis departs from the ground state's: a moment differs by 0.17 μB. So one of the two isn't converged, or they are in different states. For that reason its figures, which follow, don't count as the crystal's values. Filled states per atom, of the shells that this analysis covers, with their centre, and in brackets their mean energies around the 10% and the 90% mark: Co 3d, 7.9 electrons at −1.86 eV (−3.53 to −0.45); Ru 4d, 7.6 electrons at −2.51 eV (−4.93 to −0.69); Sn 5s, 1.5 electrons at −7.40 eV (−10.67 to −2.78); Sn 5p, 2.5 electrons at −3.84 eV (−8.83 to −0.98). Energies are from the Fermi level, and states are counted down to −12 eV, or −17 for Sn 5s and Sn 5p. A shell may have gaps between its marks, and a little weight in a distant band can pull either one far out.", "A run for this analysis departs from the ground state's: a moment differs by 0.17 μB. So one of the two isn't converged, or they are in different states. For that reason its figures, which follow, don't count as the crystal's values. States at the Fermi level, per eV and per atom of each element: Co 3d 0.990, Ru 4d 0.485, Sn 5s 0.015 and Sn 5p 0.061. So the states there are 54% Co 3d, 27% Ru 4d, 3% Sn 5s, 13% Sn 5p and 2% in other orbitals. All the states, of both spins, per eV and atom: 0.304 at the Fermi level. Below it they average 0.724 over 0.3 eV and 0.845 over 1.5 eV, and above it 0.634 and 0.470. Averaged over about 0.1 eV, the curve that gives those means has 0.925 at its own Fermi level, so the figures at the Fermi level depend much on how the states are smeared and sampled. Within 1.5 eV of the Fermi level, and averaged over about 0.1 eV, that density is highest (1.33) at −1.35 eV, and stays above half of that from −1.88 to −0.68 eV, which reaches beyond those 1.5 eV. It is lowest (0.36) at +0.60 eV."]}, "run_times": {"this_property": ["Our DFT code, r²SCAN single point with density of states, 2 runs (12 atoms, 1,372-point k-mesh for the density of states, spin-polarised): 1.9 min (256 k-points) and 2.5 min (864 k-points) on 16 vCPUs (AMD EPYC)."]}}